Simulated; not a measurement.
{"formula": "NiZnAl4", "space_group": "I4_1/amd", "property": "Bader charges", "method": {"name": "r²SCAN, with Bader's analysis of the density", "program": "our DFT code", "known_error": "In our tests on over 100 crystals, our DFT code's and VASP's mean charges of an element differed by 0.01 e in the median, and by about 0.3 e at most, in perchlorates, where our DFT code's match a calculation with all the electrons."}, "notes": ["A Bader charge is not an oxidation state: in a salt it's usually smaller, and in an alloy it also counts how the atoms share the space.", "Our own script averages the atoms' charges, and gives any maximum of the density on a bond between two like atoms of a non-metal or metalloid to those atoms.", "Electrons between the atoms, as in an electride, count as an atom's unless the density has a maximum there."], "values": {"mean_charges_e": {"Ni": -3.66, "Zn": -2.41, "Al": 1.52}, "mean_basin_volumes_Å3": {"Ni": 30.1, "Zn": 27.6, "Al": 9.6}}, "structure": {"origin_choice": 2, "cell": {"a": 5.809, "c": 11.38}, "sites": [["Ni", "4a", 0, 0.75, 0.125], ["Zn", "4b", 0, 0.25, 0.375], ["Al", "16f", 0.2317, 0, 0]], "relaxed_in": "r²SCAN", "starting_structure": "a calculated one from the Alexandria database"}, "ground_state": {"method": "r²SCAN", "program": "our DFT code", "energy_above_hull_meV_per_atom": 9, "magnetic_order": "none"}, "run_times": {"this_property": ["Our DFT code, r²SCAN single point with Bader charges (12 atoms, 432 k-points): 27 s on 4 vCPUs (AMD EPYC)."]}}